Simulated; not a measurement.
{"formula": "NaInHfF6", "space_group": "P-31c", "property": "refractive index and optical absorption", "method": {"name": "r²SCAN by independent particles, moved to HSE06's gap, without excitons, local fields, phonons or spin–orbit coupling", "program": "dft", "known_error": "In our tests on 54 crystals with direct gaps over 1.2 eV, it missed the refractive index measured below the gap by 3% on average, while Abbe numbers were about a quarter too high, and absorption near the edge was often only half the measured."}, "notes": ["The onsets rest on HSE06's gap, which is too narrow in such halides, and leave out excitons, which lower a real edge and so take back part of that error. In our tests on five, that gap lay from 1.5 eV under the measured edge of absorption to 0.3 above it.", "The remaining notes are on the crystal's structure and ground state.", "The gap of a halide in r²SCAN is typically 25 to 35% too narrow, by our tests."], "structure": {"cell": {"a": 5.851, "c": 11.158}, "sites": [["Na", "2c", "1/3", "2/3", 0.25], ["In", "2b", 0, 0, 0], ["Hf", "2d", "2/3", "1/3", 0.25], ["F", "12i", 0.0368, 0.3963, 0.6495]], "relaxed_in": "r²SCAN", "starting_structure": "a calculated one from the Alexandria database"}, "values": {"refractive_index_at_long_wavelengths": 1.56, "electronic_permittivity": 2.42, "refractive_index_at_589_nm": 1.58, "birefringence_at_long_wavelengths": 0.001, "birefringence_at_589_nm": 0.0, "abbe_number": 29, "onset_of_direct_absorption_at_1_per_μm_eV": 5.32, "onset_above_band_gap_eV": 0.01, "onset_of_direct_absorption_at_10_per_μm_eV": 5.61, "direct_absorption_at_589_nm_per_μm": 0, "efficiency_of_an_ideal_solar_cell_0.5_μm_thick_by_direct_absorption_percent": 0.0}, "ground_state": {"method": "r²SCAN", "program": "dft", "energy_above_hull_meV_per_atom": 68, "magnetic_order": "none"}, "notes_on_the_results": {"notes": ["Every transition is moved up by 0.71 eV, which makes the least direct gap 5.30 eV, as in HSE06. That is also its band gap.", "The transition across r²SCAN's least direct gap, at Γ, is allowed: its Kane energy 2|p|²/m is 2.39 eV, as a mean over polarisations (0.00 across c and 7.2 along c).", "Some polarisation reaches 1 per μm at 5.30 eV, and at 5.57 eV all of them do, a spread of 0.27 eV. By axis, it is first reached at 5.57 eV across c and 5.30 eV along c.", "Up to 12 eV, the mean ε₂, smoothed by 0.1 eV, has peaks of 3.9 at 6.1 eV and 5.1 at 10.0 eV."]}, "run_times": {"this_property": ["HSE06 single point with band energies (18 atoms, 32 k-points, bands at 2 k-points): 23 s on 16 vCPUs (Intel Xeon).", "r²SCAN single point with independent-particle optics (18 atoms, 75 k-points, 166 bands, k·p interpolation between the k-points): 88 s on 4 vCPUs (Intel Xeon).", "r²SCAN single point with independent-particle optics (18 atoms, 75 k-points, 1 k-point for the optics, 50 empty bands): 31 s on 4 vCPUs (Intel Xeon).", "Together these used 14 vCPU-minutes."]}}